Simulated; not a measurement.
{"formula": "PbAtF", "space_group": "P4/nmm", "property": "spin–orbit splittings at the band edges", "method": {"name": "r²SCAN with spin–orbit coupling", "program": "dft", "known_error": "In our tests on 11 semiconductors with no atom heavier than tellurium, r²SCAN's split-off energies were typically 5% under the measured ones (in Carrier and Wei, arXiv:cond-mat/0403409), while its gaps are usually too narrow, and its spin splittings have had only one test against measurement (Sakano et al., arXiv:1205.3005)."}, "notes": ["The bands, and so the gap, were made self-consistent with spin–orbit coupling, with no atom moved.", "The crystal has an inversion, which with time reversal keeps every level twofold, so no band's spins are split.", "The remaining notes are on the crystal's structure and ground state.", "Nearly all the compounds of At from which the hull is built are copies of like elements' compounds, so a missing competing phase is likelier than usual.", "Spin–orbit coupling, left out unless a result names it, is strong in At. In our r²SCAN tests it raised four astatides' formation energies by 0.2 eV per At atom, lowered KAtF₄'s by as much, and narrowed the astatides' gaps by up to 0.9 eV.", "The ground state's two gaps alone don't show whether spin–orbit coupling has inverted the bands.", "Without spin–orbit coupling, the gap in r²SCAN+rVV10 of a compound of Pb, Bi or Po can be far wider than the real one, as it is in PbTe and Bi₂Te₃.", "With spin–orbit coupling a gap in r²SCAN+rVV10 is usually too narrow, unless the bands are inverted, so it needn't be nearer the real one than the gap without."], "caution": "Some of these results are doubtful; see the notes after them.", "values": {"r²SCAN_gap_without_the_coupling_eV": 1.87, "r²SCAN_gap_with_the_coupling_eV": 1.0, "valence_top_at": "Z", "conduction_bottom_at": "Z", "valence_spin_splitting_meV": 0, "valence_spin_splitting_coefficient_α_eV_Å": 0, "conduction_spin_splitting_meV": 0, "conduction_spin_splitting_coefficient_α_eV_Å": 0}, "structure": {"origin_choice": 2, "cell": {"a": 4.235, "c": 9.306}, "sites": [["Pb", "2c", 0.25, 0.25, 0.1527], ["At", "2c", 0.25, 0.25, 0.6668], ["F", "2a", 0.75, 0.25, 0]], "relaxed_in": "r²SCAN+rVV10", "starting_structure": "a guess, made by putting other elements into another crystal's structure, with its cell estimated from like compounds, by learned potentials and a fit to DFT's volumes"}, "ground_state": {"method": "r²SCAN+rVV10", "program": "dft", "energy_above_hull_meV_per_atom": 1, "magnetic_order": "none"}, "notes_on_the_results": {"notes": ["In so narrow a gap the coupling may have inverted the bands, which this calculation doesn't check.", "Without the coupling, the valence edge at Z has three levels within 506 meV. With it, the second pair of levels there lies 331 meV lower than the first, and the third 928 meV lower. The closest fit to one threefold level has a split-off energy of 672 meV. That doesn't count as a value, since levels so far apart may be unrelated, and fit by chance.", "Without the coupling, the conduction edge isn't a threefold level that lies clear of the other bands, so it gets no split-off energy."]}, "run_times": {"this_property": ["r²SCAN single point, 2 runs (6 atoms): 6 s (64 k-points) and 13 s (256 k-points) on 4 vCPUs (Intel Xeon).", "r²SCAN single point with band energies, 3 runs (6 atoms, 64 k-points): from 7 s (bands at 10 k-points) to 13 s (bands at 58 k-points) on 4 vCPUs (Intel Xeon), summing to 28 s.", "r²SCAN+SOC single point with band energies (6 atoms, 64 k-points, with a search for the band edges over many further k-points): 58 s on 16 vCPUs (Intel Xeon).", "Together these used 19 vCPU-minutes."]}}